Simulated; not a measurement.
{"formula": "WMoTe4", "space_group": "Cmm2", "property": "dielectric response", "method": {"name": "r²SCAN perturbation theory for the field, and r²SCAN+rVV10 finite displacements for the vibrations, at 0 K", "program": "dft", "known_error": "In our tests against measurements, in r²SCAN, electronic permittivities over 5, in transition metals' compounds, were typically 16% too high (12 crystals), and static ones under 20 in those compounds were 13% off (10, mostly measured at room temperature)."}, "notes": ["In our tests on crystals that have gaps under 1.5 eV and no Pb or Bi, the electronic permittivity was up to 40% off.", "The indices and the reflectance, at normal incidence, hold well below the gap and above the vibrations, and the polarisability is by Clausius and Mossotti's relation. A single permittivity is a mean over directions, and the single index and the reflectance follow from the mean electronic permittivity. The principal indices are listed lowest first, and the birefringence is their spread.", "Tensors have x along a and y in the plane of a and b, and a Born tensor is that of the atom at its site's listed position, with a row for each direction of the field. An element's sites are numbered in the structure's order.", "The listed frequencies are harmonic, at Γ and transverse, with each degenerate set given once. Stability away from Γ wasn't calculated.", "The values leave out spin–orbit coupling.", "The remaining notes are on the crystal's structure and ground state.", "Without spin–orbit coupling, a narrow gap in r²SCAN+rVV10 of a compound of Sb, Te, Hg or Tl can be too wide as well as too narrow.", "With spin–orbit coupling a gap in r²SCAN+rVV10 is usually too narrow, so it needn't be nearer the real one than the gap without."], "caution": "Some of these results are doubtful; see the notes after them.", "structure": {"cell": {"a": 3.553, "b": 14.522, "c": 6.121}, "sites": [["W", "2a", 0, 0, 0], ["Mo", "2b", 0, 0.5, 0.4983], ["Te", "4e", 0, 0.1238, 0.3332], ["Te", "4e", 0, 0.3766, 0.8327]], "relaxed_in": "r²SCAN+rVV10", "starting_structure": "a calculated one from the Open Quantum Materials Database"}, "values": {"static_permittivity": 15.2, "electronic_permittivity": 14.3, "ionic_permittivity": 0.87, "refractive_index": 3.78, "principal_refractive_indices": [2.732, 4.196, 4.232], "birefringence": 1.499, "reflectance_below_the_gap": 0.339, "electronic_polarisability_Å3_per_formula_unit": 30.8, "static_permittivity_tensor": [[19.1, 0, 0], [0, 7.6, 0], [0, 0, 18.9]], "electronic_permittivity_tensor": [[17.9, 0, 0], [0, 7.47, 0], [0, 0, 17.6]], "born_charges_e": [{"site": "W", "mean": -1.89, "tensor": [[-2.5, 0, 0], [0, -0.88, 0], [0, 0, -2.28]]}, {"site": "Mo", "mean": -2.59, "tensor": [[-3.07, 0, 0], [0, -1.36, 0], [0, 0, -3.33]]}, {"site": "Te1", "mean": 1.16, "tensor": [[1.43, 0, 0], [0, 0.56, -0.01], [0, -0.07, 1.49]]}, {"site": "Te2", "mean": 1.08, "tensor": [[1.35, 0, 0], [0, 0.56, -0.05], [0, 0.05, 1.31]]}], "infrared_active_frequencies_cm-1": [75, 96, 98, 120, 151, 168, 181, 195, 204, 221, 239, 241, 283], "permittivity_that_each_adds": [0.0, 0.01, 0.0, 0.0, 0.0, 0.0, 0.0, 0.15, 0.18, 0.0, 0.25, 0.24, 0.04], "other_optical_frequencies_cm-1": [123, 138], "highest_polar_longitudinal_frequency_cm-1": 285}, "ground_state": {"method": "r²SCAN+rVV10", "program": "dft", "energy_above_hull_meV_per_atom": 25, "magnetic_order": "none"}, "notes_on_the_results": {"notes": ["Light that passes straight through the layers has indices of 4.196 and 4.232, which differ by 0.036. The least direct gap is only 1.14 eV in r²SCAN+rVV10, whose gaps are usually too narrow, so the electronic permittivity and the figures that grow with it may be too large. In our tests r²SCAN's ε∞ was 7% above measurement in GaAs, but 29% in Cu₂O, whose band edge has d states.", "For a field straight across the layers the static permittivity is 7.60. Of the 0.87 that the ions add to the mean permittivity, 0.25 comes from the vibration at 239 cm⁻¹ (kinetic energy 75% Mo and 25% Te), 0.24 from that at 241 cm⁻¹ (69% Mo and 31% Te) and 0.18 from that at 204 cm⁻¹ (50% Te and 49% W). The lowest vibration that adds 0.1 or more is at 195 cm⁻¹ (59% W and 41% Te), and adds 0.15. The polar vibrations' mean frequency, weighted by what each adds and taken over inverse squares, is 223 cm⁻¹. That leaves out those under 195 cm⁻¹, which together add only 0.01.", "The lowest optical vibration's kinetic energy is 69% Te, 18% W and 13% Mo, and the highest one's 70% Mo and 27% Te.", "In this method a strain lowers the structure's energy, so it is mechanically unstable, and these values are for it undistorted.", "The remaining notes are on the crystal's structure and ground state.", "Another structure of this formula, one from Alexandria in space group Cm, lies 16 meV per atom below the crystal."]}, "run_times": {"this_property": ["r²SCAN+rVV10 finite-difference Γ-point phonons with their ground state (6 atoms, 160 k-points): 35 s on 16 vCPUs (AMD EPYC).", "r²SCAN DFPT permittivity and Born charges with their ground state (6 atoms, 160 k-points, further k-points of its own for the field's response): 25 s on 16 vCPUs (AMD EPYC).", "Together these used 16 vCPU-minutes."]}}